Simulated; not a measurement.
{"formula": "ScPtZn", "space_group": "Cmcm", "property": "core-level shift in X-ray photoemission", "of": {"line": "Pt 4f", "reference": "platinum, in space group 225"}, "method": {"name": "r²SCAN without spin–orbit coupling, with a core electron lifted to the Fermi level on one atom in a supercell of 36 atoms, and the valence electrons relaxed (ΔSCF). Our own script subtracts the reference crystal's result", "program": "VASP 6.6.1", "known_error": "In our tests on 43 lines of metals it missed the measured shifts by 0.3 eV on average, and Pd's and Pt's in intermetallics were about 0.6 too high."}, "notes": ["A positive shift is a higher binding energy than the reference's. The initial-state part is from the level's depth in the ground state, and the screening part is positive where the hole is screened less well than in the reference. Satellites, vibrations and surfaces are left out.", "The level's depth is from the crystal's own cell, and the screening part from two runs of the supercell with the same settings, with the hole and without. There the hole's atom is a species of its own, and the others may have softer PAW files.", "The reference was calculated at its measured structure."], "caution": "The crystal's structure or ground state is in some doubt; see the notes after the results.", "values": {"binding_energy_from_the_fermi_level_eV": 71.96, "binding_energy_shift_eV": 0.89, "initial_state_part_eV": 0.2, "screening_part_eV": 0.69, "counted_from": "the Fermi level", "reference_counted_from": "the Fermi level"}, "structure": {"cell": {"a": 4.232, "b": 9.251, "c": 5.241}, "sites": [["Sc", "4c", 0, 0.29, 0.25], ["Pt", "4c", 0, 0.599, 0.25], ["Zn", "4a", 0, 0, 0]], "relaxed_in": "r²SCAN", "starting_structure": "a calculated one from the Materials Project"}, "ground_state": {"method": "r²SCAN", "program": "our DFT code", "energy_above_hull_meV_per_atom": 0, "magnetic_order": "none"}, "notes_on_the_results": {"notes": ["The remaining notes are on the crystal's structure and ground state.", "Learned potentials relaxed some other structures of this formula and put them higher, and DFT didn't calculate them, so one may still be lower."]}, "run_times": {"this_property": ["VASP, r²SCAN ground state with its core levels, 2 runs: 17 s (1 atom, 24×24×24 k-mesh) and 2.6 min (6 atoms, 960 k-points) on 16 vCPUs (AMD EPYC).", "VASP, r²SCAN ΔSCF core-level binding energy from a ground state and a core-hole run, 2 runs: 4.8 min (27 atoms, 4×4×4 k-mesh) and 20 min (36 atoms, 45 k-points) on 16 vCPUs (AMD EPYC).", "Together these used 7.5 vCPU-hours.", "Its runs, timed or not, include those on its reference."]}}